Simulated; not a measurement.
{"formula": "YAuOSe", "space_group": "Cmme", "property": "effective masses", "method": {"name": "r²SCAN without spin–orbit coupling or phonons, as the bare bands' conductivity masses, averaged over each edge's carriers at 300 K", "program": "The DFT code and BoltzTraP2 26.3.1", "known_error": "In our tests against HSE06 with spin–orbit coupling, r²SCAN's mean masses were 8% off for the electrons of 12 semiconductors and 13% off for the holes of nine, which were mostly too light."}, "notes": ["A carrier's mass is the harmonic mean over directions.", "The distance to the next band is the least at one k-point, among the states within 0.1 eV of the edge.", "Spin–orbit coupling on its heavy atoms can change the masses markedly.", "Values are capped at 50 mₑ. A heavier mass is only rough, and the interpolation's noise can make it far too light.", "Coordinates of k are in the reciprocal axes of the conventional cell.", "The remaining notes are on the crystal's structure and ground state.", "With spin–orbit coupling a gap in r²SCAN is usually too narrow, so it needn't be nearer the real one than the gap without."], "caution": "The crystal's structure or ground state is in some doubt; see the notes after the results.", "values": {"electron_mass_mₑ": 0.82, "electron_masses_by_direction_mₑ": {"along a": 0.61, "along c": 0.84, "along b": 1.2}, "electron_density_of_states_mass_mₑ": 1.3, "effective_density_of_conduction_states_at_300_K_per_cm3": 3.8e+19, "conduction_bottom_at": "near k = (0.84, 0, 0)", "distance_to_the_next_conduction_band_eV": 0.72, "hole_mass_mₑ": 0.35, "hole_masses_by_direction_mₑ": {"along b": 0.12, "along a": 2.7, "along c": "over 50"}, "hole_density_of_states_mass_mₑ": 1.7, "effective_density_of_valence_states_at_300_K_per_cm3": 5.6e+19, "valence_top_at": "zone-boundary point k = (0, 1, 0)", "distance_to_the_next_valence_band_eV": 0.88}, "structure": {"cell": {"a": 5.588, "b": 5.62, "c": 9.58}, "sites": [["Y", "4g", 0, 0.25, 0.3865], ["Au", "4e", 0.25, 0.25, 0], ["O", "4b", 0.25, 0, 0.5], ["Se", "4g", 0, 0.25, 0.7799]], "relaxed_in": "r²SCAN", "starting_structure": "a calculated one from the Open Quantum Materials Database"}, "ground_state": {"method": "r²SCAN", "program": "dft", "energy_above_hull_meV_per_atom": 59, "magnetic_order": "none"}, "notes_on_the_results": {"notes": ["Holes, whose edge lies at the zone-boundary point k = (0, 1, 0): 0.12 mₑ along b, 2.73 along a and 85 along c, with a harmonic mean of 0.35. Their density-of-states mass, with all bands and valleys, is 1.70 mₑ. At the edge's own wavevector, the next band lies 1.31 eV lower. Among the states within 0.1 eV of the edge, that vertical distance falls to about 0.88 eV.", "The remaining notes are on the crystal's structure and ground state.", "In our tests on compounds of Rh, Ir, Pd, Pt or Au with oxygen or a halogen, so narrow a gap in r²SCAN was typically 45 to 65% narrower than HSE06's, which may itself be too wide."]}, "run_times": {"this_property": ["r²SCAN single point with band energies, 2 runs (8 atoms, 144 k-points): 12 s (bands at 1 k-point) and 23 s (bands at 82 k-points) on 4 vCPUs (Intel Xeon).", "r²SCAN single point with band energies, 5 runs (8 atoms, 144 k-points): from 10 s (bands at 215 k-points) to 31 s (bands at 243 k-points) on 16 vCPUs (Intel Xeon), summing to 89 s.", "BoltzTraP2, band interpolation and Boltzmann transport (8 atoms, 2 bands, 757 irreducible k-points): 30 s on 4 vCPUs (AMD EPYC).", "Together these used 28 vCPU-minutes."]}}